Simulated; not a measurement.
{"formula": "GdVO4", "space_group": "I4_1/a", "property": "relaxed structure and formation energy", "method": {"name": "r²SCAN", "program": "dft", "known_error": "On oxides and halides in our tests, it missed measured formation enthalpies by 0.07 eV per atom and volumes by 1% on average. Its competing phases and elements may have used one too. Put on one zero, their energies agreed within 0.13 meV per atom in nine of ten, but about one magnetic run in fifty ended in another state."}, "notes": ["The hull is built from a list of measured and predicted phases of these elements, in the same method. Most of those were relaxed by a learned potential and then loosely by DFT, which in a few left the potential's cell as it was.", "In our tests the cohesive energies of 22 transition metals missed by 0.4 eV per atom on average, and a compound carries its elements' errors in proportion.", "The formation energy is relative to ferromagnetic hcp Gd, bcc V and O₂ molecules.", "In a wide-gap oxide of Ti, V, Nb, Ta, Mo or W, the gap in r²SCAN is typically 0 to 15% below the measured edge of absorption, by our tests.", "r²SCAN can choose the wrong magnetic order, or give one to a crystal that really has none."], "structure": {"origin_choice": 2, "cell": {"a": 5.071, "c": 11.372}, "sites": [["Gd", "4a", 0, 0.25, 0.125], ["V", "4b", 0, 0.25, 0.625], ["O", "16f", 0.1408, 0.0016, 0.2952]], "relaxed_in": "r²SCAN", "before_relaxation": {"source": "a guess, made by putting other elements into a known structure and scaling its cell", "space_group": "C2/c", "cell": {"a": 7.04, "b": 11.051, "c": 5.077, "beta": 130.25}, "sites": [["Gd", "4e", 0, 0.1321, 0.25], ["V", "4e", 0, 0.6003, 0.25], ["O", "8f", 0.155, 0.2911, 0.661], ["O", "8f", 0.2389, 0.4686, 0.2094]]}}, "values": {"formation_energy_eV_per_atom": -3.229, "energy_above_hull_meV_per_atom": 22, "cohesive_energy_eV_per_atom": 6.57, "band_gap_eV": 3.26, "gap_is_direct": true, "least_direct_gap_eV": 3.26, "density_g_per_cm3": 6.18, "volume_Å3_per_atom": 12.18, "magnetic_order": "antiferromagnetic", "kind_of_order_is_decided_in_this_method": true, "net_moment_μB_per_formula_unit": 0.0, "dimensions_of_bonding": 3, "is_polar": false, "nearest_neighbours_Å": {"V–O": 1.72, "Gd–O": 2.39}, "neighbours": {"Gd": "8 O (4 at 2.39 and 4 at 2.42 Å) [GdO₈ triangular dodecahedron]", "V": "4 O at 1.72 Å [VO₄ tetrahedron, angles 106 to 116°]", "O": "1 V at 1.72 Å and 2 Gd at 2.39 and 2.42 Å"}, "shortest_distances_of_other_pairs_Å": {"Gd–V": 3.59, "Gd–Gd": 3.81, "V–V": 3.81}, "lowest_mixture_of_other_formulas": [{"formula": "Gd5V2O12", "space_group": "C2", "share_of_atoms": 0.633, "formation_energy_eV_per_atom": -3.429, "structure_is_by_analogy": true}, {"formula": "V2O5", "space_group": "P4/n", "share_of_atoms": 0.35, "formation_energy_eV_per_atom": -2.478, "structure_is_from": "our own calculations"}, {"formula": "O2", "space_group": "C2/m", "share_of_atoms": 0.017, "formation_energy_eV_per_atom": -0.028, "structure_is_from": "the Materials Project"}], "energy_above_that_mixture_meV_per_atom": -189}, "measured": ["Measured on GdVO4 (I41/amd): density 5.47 g/cm³ (single crystal).", "Measured on GdVO4 (zircon, I41/amd): density 5.48 g/cm³ (single crystal).", "Measured on GdVO4 (I41/amd): volume 13.86 Å³/atom (293 K, diffraction)."], "notes_on_the_results": {"notes": ["DFT reaches this structure both by itself and after a learned potential has taken the relaxation's first steps. No distortion of lower symmetry was looked for, except any that an order of spins or orbitals brings, so the crystal may be unstable against one.", "The crystal's relaxation began in space group C2/c with 12 atoms in the primitive cell, and ended within 0.03 Å of the higher symmetry of space group I4_1/a.", "Through its 8 O, Gd shares edges with 4 Gd, and corners with 8 V. Through its 4 O, V shares corners with 8 Gd.", "The crystal lies 22 meV per atom above another structure of this formula, a measured one (COD 1527824) in space group I4_1/amd. That structure has a formation energy of −3.251 eV per atom and 13.7 Å³ per atom, and is listed with 12 atoms in its primitive cell. On its own mesh of k-points, that structure's gap is 3.4 eV in r²SCAN (a full calculation may find another magnetic order, and a gap that differs by about 1 eV).", "The V₂O₅ in the mixture lies 12 meV per atom below a measured form, which is in space group Pmmn (COD 2020756).", "The relaxed crystal is itself among the listed phases, one built by analogy with a form of GdTaO₄.", "The band gap is direct, at Γ."]}, "run_times": {"relaxation_and_ground_state": ["The learned potential PET-OMat, first guess at the structure, which DFT may not use (12 atoms): 12 s on 4 vCPUs (AMD EPYC).", "r²SCAN single point, 8 runs (spin-polarised): from 8 s (12 atoms, 72 k-points, light settings) to 29 s (12 atoms, 256 k-points) on 4 vCPUs (AMD EPYC), summing to 2.3 min.", "r²SCAN single point, 9 runs (spin-polarised, light settings): from 7 s (12 atoms, 168 k-points) to 21 s (24 atoms, 120 k-points) on 16 vCPUs (AMD EPYC), summing to 1.9 min.", "r²SCAN relaxation, 9 runs (12 atoms, spin-polarised): from 6 s (45 k-points, 2 steps) to 17 s (60 k-points, 8 steps) on 16 vCPUs (AMD EPYC), summing to 1.8 min.", "r²SCAN single point with band energies (12 atoms, 256 k-points, bands at 80 k-points, spin-polarised): 17 s on 16 vCPUs (AMD EPYC).", "r²SCAN single point with band energies (12 atoms, 256 k-points, bands at 3 k-points, spin-polarised): 36 s on 4 vCPUs (AMD EPYC).", "Together these used 77 vCPU-minutes."]}}